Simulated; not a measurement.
{"formula": "Ag3AuS2", "space_group": "I4_132", "property": "electric field gradients and quadrupole couplings", "method": {"name": "r²SCAN", "program": "dft", "known_error": "These runs use's own PAW data, which differ from the ground state's."}, "notes": ["The gradients are for atoms at rest. Vzz is the tensor's principal value of largest size. A coupling is the size of eQVzz/h, for the isotope's tabulated quadrupole moment Q (Stone, IAEA, INDC(NDS)-0833, 2021).", "Spin–orbit coupling is left out, which can move the gradients at and beside Au. In our tests it moved some heavy elements' by next to nothing, and Bi's in Bi₂Se₃ by over half.", "The remaining notes are on the crystal's structure and ground state.", "r²SCAN puts Cu's and Ag's filled d levels too high, so such a compound's gap is typically 0.6 to 1.1 eV too narrow, and can close."], "caution": "The crystal's structure or ground state is in some doubt; see the notes after the results.", "structure": {"cell": {"a": 9.775}, "sites": [["Ag", "24f", 0.3842, 0, 0.25], ["Au", "8a", 0.125, 0.125, 0.125], ["S", "16e", 0.2639, 0.2639, 0.2639]], "relaxed_in": "r²SCAN", "starting_structure": "a calculated one from the Open Quantum Materials Database"}, "values": {"sites": {"Ag": {"Vzz_1e21_V_per_m2": -4.81, "asymmetry": 0.24}, "Au": {"Vzz_1e21_V_per_m2": -46.0, "asymmetry": 0.0, "Vzz_axis": "along ⟨111⟩ (towards a neighbouring S)", "isotope": "197Au", "quadrupole_coupling_size_MHz": 608, "highest_NQR_line_MHz": 304}, "S": {"Vzz_1e21_V_per_m2": 2.42, "asymmetry": 0.0, "isotope": "33S", "quadrupole_coupling_size_MHz": 4.05, "highest_NQR_line_MHz": 2.03}}}, "ground_state": {"method": "r²SCAN", "program": "dft", "energy_above_hull_meV_per_atom": 6, "magnetic_order": "none"}, "notes_on_the_results": {"notes": ["Among the atoms of Au, Vzz lies along 4 different directions.", "By Löwdin's projections in the DFT code, Au's d orbitals hold 9.67 electrons, and dxy + dx²−y² − (dxz + dyz)/2 − dz² is +0.23, with z along the axis of Vzz. These counts move charge from anions to cations, so they compare only between sites with like neighbours, and to about 0.03 electron. A positive imbalance makes Vzz more positive, but uneven p orbitals, which aren't counted, often outweigh it.", "The gradient at Au is less sure than the known error says. Those of linear gold(I) were 11 to 38% too small, and those of square-planar gold(III) up to 1.9 mm/s off, most of all where the measured one is near zero.", "The remaining notes are on the crystal's structure and ground state.", "Learned potentials relaxed some other structures of this formula and put them higher, and DFT didn't calculate them, so one may still be lower."]}, "run_times": {"this_property": ["r²SCAN single point with electric field gradients (24 atoms, 5×5×5 k-mesh): 23 s on 4 vCPUs (Intel Xeon).", "r²SCAN single point (24 atoms, 5×5×5 k-mesh): 1.7 min on 4 vCPUs (Intel Xeon).", "Together these used 8.5 vCPU-minutes."]}}